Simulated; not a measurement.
{"formula": "Ge2Sb2Se5", "space_group": "P-3m1", "property": "surface energy and band edges", "of": {"face": "(0 1 -1 3)", "termination": "GeSbSe2, with Se at 0.19 Å beneath it as cut"}, "method": {"name": "r²SCAN+rVV10 on a slab, with HSE06 for the band edges that are marked so", "program": "dft", "known_error": "In our tests on ten faces, ionisation energies were on average 0.4 eV off in HSE06 and 0.8 in r²SCAN, and up to 1.1 and 1.7 too low (MgO), and seven faces' affinities 0.3 and 0.4 eV off on average, and up to 0.9 and 1.2; the surface energy is untested."}, "notes": ["Layers, chains or molecules can stay where the learned potential left them, with forces under the limit, so the outer atoms' moves are unsure.", "The cut breaks 5.2 Ge–Se (2.79 to 2.82 Å) and 5.2 Sb–Se (2.78 to 3.00 Å) bonds per nm², for the two new faces together.", "The slab is bare and stoichiometric. A learned potential (PET-OMat) chose its cut and starting positions, from which r²SCAN+rVV10 relaxed it, with its middle held. A reconstruction may have been missed.", "The values leave out spin–orbit coupling."], "caution": "Some of these results are doubtful; see the notes after them.", "values": {"surface_energy_J_per_m2": 0.31, "ionisation_energy_eV": 4.42, "electron_affinity_eV": 4.11, "ionisation_energy_hse06_eV": 4.47, "electron_affinity_hse06_eV": 4.01, "gap_at_face_eV": 0.31, "tensile_surface_stress_averaged_over_directions_N_per_m": -0.2, "outer_atoms_move_out_from_slab_middle_A": {"Ge": -0.09, "Sb": 0.01, "Se": -0.04}}, "structure": {"cell": {"a": 3.997, "c": 16.174}, "sites": [["Ge", "2d", "1/3", "2/3", 0.0998], ["Sb", "2c", 0, 0, 0.3156], ["Se", "1a", 0, 0, 0], ["Se", "2d", "1/3", "2/3", 0.4114], ["Se", "2d", "1/3", "2/3", 0.8027]], "relaxed_in": "r²SCAN+rVV10", "starting_structure": "a calculated one, made by putting other elements into a structure from the Materials Project or the Crystallography Open Database and relaxing it with the learned potential PET-OMat", "slab": {"atoms": 54, "thickness_A": 17.5, "surface_cell": {"a": 4.0, "b": 19.32, "gamma": 95.9}}}, "ground_state": {"method": "r²SCAN+rVV10", "program": "dft", "energy_above_hull_meV_per_atom": 41, "magnetic_order": "none"}, "notes_on_the_results": {"notes": ["The surface stress isn't converged with thickness: a thinner slab gives -0.5 N/m.", "The remaining notes are on the crystal's structure and ground state.", "In r²SCAN+rVV10, a gap as narrow as this crystal's is often half the real one, or less."]}, "run_times": {"this_property": ["The learned potential PET-OMat, first guess at the structure, which DFT may not use (9 atoms): 8 s on 4 vCPUs (AMD EPYC).", "The learned potential PET-OMat, screening and relaxations of candidate slabs, 2 runs (at most 128 atoms): 66 s (1 face) and 3.9 min (14 faces) on 16 vCPUs (Intel Xeon).", "r²SCAN+rVV10 relaxation in a fixed cell (9 atoms, 36 k-points, cell with vacuum, 4 steps): 12 s on 4 vCPUs (Intel Xeon 6975P-C).", "r²SCAN+rVV10 single point, 2 runs (9 atoms): 9 s (64 k-points, cell with vacuum) and 11 s (192 k-points) on 4 vCPUs (Intel Xeon Platinum 8488C).", "r²SCAN+rVV10 relaxation in a fixed cell, 3 runs (cell with vacuum): from 9 s (18 atoms, 36 k-points, 4 steps) to 1.8 min (54 atoms, 12 k-points, 8 steps) on 16 vCPUs (AMD EPYC), summing to 2.9 min.", "r²SCAN+rVV10 single point, 3 runs: from 5 s (9 atoms, 25 k-points, cell with vacuum) to 24 s (9 atoms, 192 k-points) on 4 vCPUs (AMD EPYC), summing to 50 s.", "r²SCAN+rVV10 single point, 3 runs (cell with vacuum): from 15 s (36 atoms, 5 k-points) to 60 s (54 atoms, 16 k-points) on 16 vCPUs (AMD EPYC), summing to 1.8 min.", "r²SCAN+rVV10 single point with band energies, 2 runs (cell with vacuum): 7 s (18 atoms, 64 k-points, bands at 16 k-points) and 80 s (54 atoms, 16 k-points, bands at 14 k-points) on 16 vCPUs (AMD EPYC).", "r²SCAN+rVV10 single point with band energies, 2 runs (9 atoms, bands at 1 k-point): 8 s (98 k-points) and 9 s (144 k-points) on 4 vCPUs (AMD EPYC).", "HSE06 single point with band energies (9 atoms, 98 k-points, bands at 3 k-points): 35 s on 16 vCPUs (AMD EPYC).", "HSE06 single point, 2 runs (cell with vacuum): 12 s (9 atoms, 25 k-points) and 2.0 min (36 atoms, 5 k-points) on 16 vCPUs (AMD EPYC).", "Together these used 3.8 vCPU-hours.", "These runs were for 2 cuts of its faces together."]}}